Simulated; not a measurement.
{"formula": "Ag2CrO4", "space_group": "Pnma", "property": "the band gap as a Kohn–Sham gap plus an explicit derivative discontinuity", "method": {"name": "the GLLB-SC potential, starting from the crystal as relaxed in r²SCAN", "program": "GPAW 26.7.0", "run_in": "GLLB-SC", "in_general": "Kuisma and colleagues' potential (2010) models exact exchange, and jumps when an electron is added. It runs self-consistently on the ground state's structure, in any antiferromagnetic order, without spin–orbit coupling. Against measured gaps (Tran and Blaha's list, 2017), at measured cells, ours err by 0.35 eV without bias for 29 common s–p semiconductors. They average 0.8 eV too high for 19 wide-gap insulators, and 0.9 too low for four copper(I) compounds. GPAW gives the levels and the discontinuity, and our own scripts find the band edges. Any check in JDFTx uses pseudopotentials from an atomic solver of our own, since it can't read GPAW's files."}, "values": {"band_gap_in_GLLB-SC_in_eV": 2.15, "excess_of_the_least_direct_gap_over_the_band_gap_in_GLLB-SC_in_eV": 0.06}, "structure": {"cell": {"a": 10.028, "b": 6.942, "c": 5.51}, "sites": [["Ag", "4a", 0, 0, 0], ["Ag", "4c", 0.1355, 0.25, 0.5086], ["Cr", "4c", 0.3176, 0.25, 0.0223], ["O", "4c", 0.1534, 0.25, 0.0782], ["O", "4c", 0.3496, 0.25, 0.729], ["O", "8d", 0.1152, 0.5566, 0.6482]], "relaxed_in": "r²SCAN", "starting_structure": "a measured one from the Crystallography Open Database"}, "notes_on_the_results": {"notes": ["Band gap in GLLB-SC, by GPAW, on the structure that r²SCAN gave: 2.15 eV, indirect, from Γ to a point near k = (0, 0, 0.38). The least direct gap is 2.21 eV, at a point near k = (0, 0, 0.33). Here k is in the reciprocal axes of the conventional cell.", "The Kohn–Sham levels lie 1.69 eV apart, and the derivative discontinuity raises the empty ones by 0.46 eV.", "Band gap in r²SCAN itself, by our DFT code in the ground state: 1.49 eV, indirect, from Γ to the zone-boundary point k = (0, 0.5, 0.5)."]}, "run_times": {"this_calculation": ["GPAW, GLLB-SC ground state and band-edge search (28 atoms, 24 k-points): 21 min on 16 vCPUs (AMD EPYC)."]}}